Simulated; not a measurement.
{"stack_from_the_bottom_up": "Rh(111) | 11 atomic planes of N-terminated TiN(111) | Rh(111)", "subject": "The electrical resistance and the adhesion of a thin crystalline layer between two conductors, as at the floor of a via in a chip's wiring.", "series": ["Conductors on both sides of 11 atomic planes of N-terminated TiN(111) (what changes is the conductor, and with it the match of the lattices)", "Films of N-terminated TiN(111) between two crystals of Rh(111) (what changes is the film's thickness)"], "method": {"structure": "Plane-wave PAW r²SCAN in our DFT code, at 0 K, with a smooth cutoff centred on 510 eV and no spin–orbit coupling. The slab has 167 atoms and 56 Å², with vacuum beyond it and a dipole correction. Its crystals share one plane lattice, at which each bulk was relaxed along the normal. Each lead's outer planes keep that bulk's spacing, and the upper ones move as one block. The rest was relaxed with 16 k-points in the plane and 0.2 eV of Gaussian smearing, without spin.", "search": "The learned potentials PET-MAD-XS and PET-MAD proposed forms, in 360 relaxations and short anneals. Those varied each crystal's translation and twin, and the number of each lead's atoms at its face (by whole formula units), which come from or go to its bulk. 2 of 2 independent searches ended within 0.01 J/m² of PET-MAD's lowest. r²SCAN relaxed 5 forms, and the lowest that kept both leads' crystals whole is given. The faces, their terminations and orientation, and the repeat were chosen, and not searched. The interfaces were kept sharp, so mixing and reaction weren't tried.", "resistance": "Landauer transmission at zero bias between two semi-infinite perfect crystals, from plane-wave PAW DFT in our DFT code, in r²SCAN, PBEsol and LAK (the meta-GGA of Lebeda, Aschebrock and Kümmel), all on one structure. The junction's potential comes from a slab of 257 atoms, with about 15 Å or more of each crystal, k-points that span 38 Å or more, a Gaussian smearing of 0.1 eV and no search for lower electronic states. Each crystal's potential comes from a bulk run of its own. The plane waves fade out smoothly around 510 eV in r²SCAN, 480 eV in PBEsol and 570 eV in LAK. The conductance per area, G, is averaged over the electrons' energies at 300 K, with the atoms at rest, and is summed over 100 inequivalent k-points in r²SCAN, on a fixed mesh of 14×14. With G₁ and G₂ the perfect crystals' ballistic conductances, the specific resistance is 1/G − (1/G₁ + 1/G₂)/2, a formula that takes the arriving electrons' directions to be randomised. 1 fΩ m² is 10⁻¹⁵ Ω m².", "adhesion": "The work of adhesion parts two materials. A bare lead is left with a perfect, pure face, for which any atoms come from or go to its bulk, and a film stays on its other side. The stack has the same layers from both ends, so only its upper side was parted. Each half keeps the stack's plane lattice, and was shaken and relaxed by r²SCAN, with no search for reconstructions. The energies are single points with 28 k-points and 0.15 eV of smearing, extrapolated to none, each with a search for lower electronic states, which tries other magnetic orders in r²SCAN only. PBEsol and RPBE use r²SCAN's structures, scaled evenly to their own mean volume of the two leads."}, "checks_and_errors": {"resistance": "This method missed its lab check. On sharp joins of 27 pairs of elemental metals, the main method differed from the resistances measured in cold, mostly sputtered multilayers by a factor of 1.8 on average, with 16 too high, and several off by over threefold. A magnet counted by a quarter of the sum of its two spins' resistances. Without the 4 pairs that mix most in those samples the mean factor was 1.6. Where two pairs' measurements differ by over 75%, it ordered them rightly 83% of the time. Through a layer of h-BN it was many orders of magnitude under the one measurement, whose transferred sheet may not have been in clean contact. We found no usable measurement for a conducting liner, a residue or a compound's join. As a second code, SIESTA with TBtrans repeated 88 of our smaller junctions in PBEsol, on the same structures and by the same formula. Of those, 53 had a liner or residue, and 81 were drawn at random. It gave no result on 2 more. It hadn't finished 2 more. Our DFT code's whole resistance differed from SIESTA's by a median 1.9%, and by at most 17%.", "adhesion": "Works of adhesion missed our lab check, on 12 similar pairs, nearly all with Cu. Clean cells at 0 K differed from the measurements, most of which were made hot, by 99% of their size on average (10 too high).", "our_tests_of_these_stacks": "In 12 stacks, longer leads with refined k-points moved the resistance by under 4%, but by 9% through graphene. In eight, denser k-points moved the work by under 1%. Relaxing 4 Å more of each lead moved the work by up to 3%, and the resistance by up to 4% in six joins and by 5, 9 and 21% through three crystalline films. In 11 such stacks drawn at random, a search of twice the effort from another seed found a form over 0.01 J/m² lower once, by 0.08 J/m². The match matters more: Mo(001) | TiN(001) | Mo(001) had about three times the resistance and twice the adhesion with Mo[100] along TiN[110], atom for atom, as with their cube axes aligned, at 8:9 cells.", "limits": "The film has no vacancies or grain boundaries, and its atoms are at rest, so it lacks a real film's own resistivity, and its resistance needn't rise with its thickness. A real liner is often amorphous, off its formula or oxidised. A small repeat has no widely spaced misfit dislocations, and fixes the crystals' orientation and strain."}, "layers_in_r²SCAN": {"lower Rh": {"crystal": "fcc", "surface_cells": 9, "principal_strains_in_the_plane_percent": [-0.6, -0.6], "strain_along_the_normal_percent": 0.3}, "TiN": {"crystal": "rock salt", "surface_cells": 7, "principal_strains_in_the_plane_percent": [1.2, 1.2], "height_from_its_lowest_atom_to_its_highest_A": 11.82, "mean_and_largest_distance_of_an_atom_from_its_crystal's_site_A": [0.06, 0.25], "least_angle_between_its_closest_rows_of_metal_atoms_and_those_of_the_crystal_below_deg": 19}, "upper Rh": {"crystal": "fcc", "surface_cells": 9, "principal_strains_in_the_plane_percent": [-0.6, -0.6], "strain_along_the_normal_percent": 0.3, "least_angle_between_its_closest_rows_of_metal_atoms_and_those_of_the_crystal_below_deg": 19, "orientation": "the lower lead's, turned by 180° about the normal"}, "atoms_added_to_the_lower_and_the_upper_lead's_perfect_face": [0, 0]}, "resistance": {"by_method": {"r²SCAN": {"specific_resistance_fOhm_m2": 2.34, "conductance_per_fOhm_m2": 0.3577, "perfect_crystal's_ballistic_conductance_per_fOhm_m2": 2.19, "percent_of_channels_reflected": 83.7, "change_in_the_resistance_on_every_other_k_point_percent": 0.6}, "PBEsol": {"specific_resistance_fOhm_m2": 2.1, "conductance_per_fOhm_m2": 0.3905, "perfect_crystal's_ballistic_conductance_per_fOhm_m2": 2.18, "percent_of_channels_reflected": 82.1, "change_in_the_resistance_on_every_other_k_point_percent": 2.0}, "LAK": {"specific_resistance_fOhm_m2": 2.48, "conductance_per_fOhm_m2": 0.3411, "perfect_crystal's_ballistic_conductance_per_fOhm_m2": 2.24, "percent_of_channels_reflected": 84.8, "change_in_the_resistance_on_every_other_k_point_percent": -1.6}}, "range_across_methods_as_percent_of_their_mean": 16.6, "what_it_adds_to_a_via_of_10_by_10_nm_in_r²SCAN_ohm": 23.4}, "adhesion": {"TiN | upper Rh": {"work_of_adhesion_J_m2": {"r²SCAN": 2.03, "PBEsol": 2.48, "RPBE": 1.26}, "work_functions_of_the_parted_faces_in_r²SCAN_eV": {"lower half": 6.62, "upper half": 5.16}}}, "other_low_forms": [{"r²SCAN_energy_over_the_given_form_J_m2": 0.009, "r²SCAN_specific_resistance_fOhm_m2": 2.2}], "with_copper_for_comparison": {"Cu(111) | 11 atomic planes of N-terminated TiN(111) | Cu(111)": {"specific_resistance_fOhm_m2": {"r²SCAN": 2.75, "PBEsol": 2.39, "LAK": 2.96}, "work_of_adhesion_J_m2": {"r²SCAN": 1.85, "PBEsol": 2.18, "RPBE": 0.94}}}, "bonds_and_charges_in_r²SCAN": {"lower Rh | TiN": {"spacing_of_the_two_first_layers_A": 1.88, "their_ranges_of_heights_A": [0.16, 0.09], "pairs_of_the_two_materials": {"Rh-N": {"shortest_A": 1.98, "within_2.56_A": {"per_nm2": 12.6, "mean_A": 2.04}}, "Rh-Ti": {"shortest_A": 2.92, "within_3.44_A": {"per_nm2": 34.2, "mean_A": 3.21}}}, "atoms_at_the_interface": {"lower Rh": {"Rh": {"atoms": 9, "mean_bader_charge_e": 0.18, "mean_hirshfeld_moment_muB": -0.01}}, "TiN": {"N": {"atoms": 7, "mean_bader_charge_e": -1.41, "mean_hirshfeld_moment_muB": 0.0}}}}, "TiN | upper Rh": {"spacing_of_the_two_first_layers_A": 1.88, "their_ranges_of_heights_A": [0.11, 0.14], "pairs_of_the_two_materials": {"N-Rh": {"shortest_A": 1.99, "within_2.56_A": {"per_nm2": 14.4, "mean_A": 2.1}}, "Ti-Rh": {"shortest_A": 2.92, "within_3.44_A": {"per_nm2": 32.4, "mean_A": 3.2}}}, "atoms_at_the_interface": {"TiN": {"N": {"atoms": 7, "mean_bader_charge_e": -1.41, "mean_hirshfeld_moment_muB": 0.0}}, "upper Rh": {"Rh": {"atoms": 9, "mean_bader_charge_e": 0.18, "mean_hirshfeld_moment_muB": -0.01}}}}, "the leads' deeper relaxed planes": {"lower Rh": {"Rh": {"atoms": 18, "mean_bader_charge_e": 0.01, "mean_hirshfeld_moment_muB": -0.05}}, "upper Rh": {"Rh": {"atoms": 18, "mean_bader_charge_e": 0.01, "mean_hirshfeld_moment_muB": -0.05}}}, "net_bader_charge_e_per_nm2": {"lower Rh": 3.1, "TiN": -6.1, "upper Rh": 3.1}}, "notes": ["r²SCAN found moments of up to 0.3 μB in the stack, 0.3 μB in the lower half and 0.4 μB in the upper half, counting the slab's far faces. The other methods' single points lost them, so those moments may be an artefact of r²SCAN."], "structure": {"about": "The relaxed slab. Its first 18 atoms and its next 18 are perfect crystal, which the lower and the upper lead continue.", "cell_A": [[8.0143, 0.0, 0.0], [-4.0072, 6.9406, 0.0], [0.0, 0.0, 47.0]], "atoms_A": [["Rh", 2.671, 3.085, 8.702], ["Rh", 1.336, 5.398, 8.702], ["Rh", 4.007, 0.771, 8.702], ["Rh", 5.343, 3.085, 8.702], ["Rh", 4.007, 5.398, 8.702], ["Rh", 6.679, 0.771, 8.702], ["Rh", 0.0, 3.085, 8.702], ["Rh", -1.336, 5.398, 8.702], ["Rh", 1.336, 0.771, 8.702], ["Rh", 1.336, 3.856, 6.5], ["Rh", 0.0, 6.169, 6.5], ["Rh", 2.671, 1.542, 6.5], ["Rh", 4.007, 3.856, 6.5], ["Rh", 2.671, 6.169, 6.5], ["Rh", 5.343, 1.542, 6.5], ["Rh", -1.336, 3.856, 6.5], ["Rh", -2.671, 6.169, 6.5], ["Rh", 0.0, 1.542, 6.5], ["Rh", 2.269, 0.442, 37.409], ["Rh", -0.403, 5.069, 37.409], ["Rh", 0.933, 2.756, 37.409], ["Rh", 7.611, 0.442, 37.409], ["Rh", 4.94, 5.069, 37.409], ["Rh", 6.276, 2.756, 37.409], ["Rh", 4.94, 0.442, 37.409], ["Rh", 2.269, 5.069, 37.409], ["Rh", 3.604, 2.756, 37.409], ["Rh", 0.933, 1.213, 39.611], ["Rh", -1.739, 5.84, 39.611], ["Rh", -0.403, 3.527, 39.611], ["Rh", 6.276, 1.213, 39.611], ["Rh", 3.604, 5.84, 39.611], ["Rh", 4.94, 3.527, 39.611], ["Rh", 3.604, 1.213, 39.611], ["Rh", 0.933, 5.84, 39.611], ["Rh", 2.269, 3.527, 39.611], ["Rh", 6.755, 0.822, 15.342], ["Rh", 5.26, 3.043, 15.305], ["Rh", 4.012, 5.399, 15.263], ["Rh", 1.417, 0.721, 15.31], ["Rh", -0.003, 3.082, 15.215], ["Rh", -1.323, 5.309, 15.337], ["Rh", 4.005, 0.772, 15.182], ["Rh", 2.592, 3.127, 15.334], ["Rh", 1.346, 5.496, 15.308], ["Rh", 5.355, 1.532, 13.08], ["Rh", 3.989, 3.859, 13.095], ["Rh", 2.684, 6.188, 13.096], ["Rh", 0.029, 1.535, 13.088], ["Rh", -1.356, 3.837, 13.086], ["Rh", -2.66, 6.153, 13.096], ["Rh", 2.676, 1.56, 13.077], ["Rh", 1.327, 3.887, 13.09], ["Rh", -0.014, 6.167, 13.077], ["Rh", 4.007, 2.312, 10.877], ["Rh", 2.675, 4.623, 10.884], ["Rh", 5.342, 0.001, 10.877], ["Rh", -1.342, 2.317, 10.882], ["Rh", -2.668, 4.633, 10.884], ["Rh", -0.006, 0.0, 10.885], ["Rh", 1.335, 2.307, 10.883], ["Rh", 0.007, 4.631, 10.881], ["Rh", 2.672, 0.001, 10.876], ["N", -0.561, 1.477, 17.156], ["N", 4.649, 2.462, 17.167], ["N", 1.742, 3.399, 17.17], ["N", -1.079, 4.427, 17.163], ["N", 4.038, 5.415, 17.246], ["N", 1.18, 6.364, 17.159], ["N", 2.287, 0.477, 17.154], ["Ti", 0.585, 0.147, 18.087], ["Ti", 5.756, 1.101, 18.068], ["Ti", 2.912, 2.115, 18.068], ["Ti", 0.031, 3.101, 18.155], ["Ti", 5.211, 4.101, 18.088], ["Ti", 2.315, 5.056, 18.09], ["Ti", -0.554, 6.086, 18.063], ["N", 1.176, 1.775, 19.451], ["N", 6.33, 2.774, 19.453], ["N", 3.468, 3.757, 19.452], ["N", 0.611, 4.752, 19.451], ["N", -2.25, 5.746, 19.45], ["N", 2.893, 6.742, 19.449], ["N", 4.041, 0.786, 19.431], ["Ti", 2.317, 0.465, 20.627], ["Ti", -0.548, 1.445, 20.651], ["Ti", 4.624, 2.444, 20.625], ["Ti", 1.757, 3.425, 20.65], ["Ti", -1.104, 4.433, 20.651], ["Ti", 4.043, 5.413, 20.64], ["Ti", 1.178, 6.398, 20.624], ["N", 2.902, 2.107, 21.838], ["N", 0.034, 3.1, 21.844], ["N", 5.184, 4.091, 21.84], ["N", 2.325, 5.085, 21.841], ["N", -0.538, 6.077, 21.837], ["N", 0.607, 0.126, 21.838], ["N", 5.756, 1.117, 21.84], ["Ti", 4.044, 0.781, 23.048], ["Ti", 1.178, 1.779, 23.057], ["Ti", 6.329, 2.776, 23.067], ["Ti", 3.466, 3.758, 23.056], ["Ti", 0.609, 4.752, 23.06], ["Ti", -2.259, 5.745, 23.053], ["Ti", 2.899, 6.739, 23.056], ["N", 4.617, 2.442, 24.274], ["N", 1.752, 3.432, 24.275], ["N", -1.11, 4.42, 24.275], ["N", 4.041, 5.412, 24.274], ["N", 1.181, 6.407, 24.273], ["N", 2.324, 0.457, 24.27], ["N", -0.544, 1.449, 24.276], ["Ti", 5.75, 1.117, 25.49], ["Ti", 2.909, 2.109, 25.464], ["Ti", 0.041, 3.089, 25.485], ["Ti", 5.189, 4.1, 25.49], ["Ti", 2.322, 5.086, 25.471], ["Ti", -0.547, 6.065, 25.46], ["Ti", 0.603, 0.133, 25.466], ["N", 6.33, 2.77, 26.683], ["N", 3.472, 3.756, 26.662], ["N", 0.601, 4.755, 26.66], ["N", -2.26, 5.747, 26.665], ["N", 2.903, 6.741, 26.665], ["N", 4.041, 0.782, 26.663], ["N", 1.181, 1.78, 26.663], ["Ti", -0.553, 1.432, 28.05], ["Ti", 4.615, 2.464, 28.057], ["Ti", 1.774, 3.415, 28.02], ["Ti", -1.086, 4.414, 28.042], ["Ti", 4.051, 5.44, 28.023], ["Ti", 1.151, 6.4, 28.017], ["Ti", 2.323, 0.456, 27.957], ["N", 0.075, 3.08, 28.935], ["N", 5.19, 4.136, 28.946], ["N", 2.322, 5.086, 28.868], ["N", -0.561, 6.073, 28.962], ["N", 0.625, 0.147, 28.978], ["N", 5.722, 1.095, 28.949], ["N", 2.908, 2.091, 28.949], ["Rh", 2.275, 5.069, 30.854], ["Rh", 3.545, 2.695, 30.785], ["Rh", 5.038, 0.477, 30.788], ["Rh", -0.421, 5.152, 30.784], ["Rh", 0.856, 2.821, 30.804], ["Rh", 2.262, 0.442, 30.886], ["Rh", 4.933, 4.974, 30.796], ["Rh", 6.27, 2.756, 30.925], ["Rh", 7.691, 0.428, 30.78], ["Rh", 0.94, 5.849, 33.016], ["Rh", 2.261, 3.528, 33.017], ["Rh", 3.614, 1.194, 33.02], ["Rh", -1.759, 5.84, 33.029], ["Rh", -0.41, 3.559, 33.029], ["Rh", 0.942, 1.233, 33.026], ["Rh", 3.61, 5.834, 33.017], ["Rh", 4.915, 3.509, 33.031], ["Rh", 6.304, 1.203, 33.026], ["Rh", -0.402, 6.617, 35.227], ["Rh", 0.931, 4.295, 35.226], ["Rh", 2.264, 1.982, 35.226], ["Rh", -3.071, 6.609, 35.228], ["Rh", -1.732, 4.298, 35.236], ["Rh", -0.407, 1.979, 35.233], ["Rh", 2.266, 6.615, 35.226], ["Rh", 3.608, 4.299, 35.226], ["Rh", 4.935, 1.989, 35.235]]}, "run_times": ["r²SCAN relaxation of a bulk crystal, in our DFT code, 2 runs (1 to 2 atoms): 5 to 6 s each on 8 vCPUs (AMD EPYC).", "r²SCAN relaxation of the bulk crystals on their common plane lattice, in our DFT code (2 atoms): 29 s on 8 vCPUs (AMD EPYC).", "search for the stack's forms with the learned potentials PET-MAD-XS and PET-MAD, 2 runs (167 atoms): 827 to 1,023 s each on 16 vCPUs (AMD EPYC, Intel Xeon).", "r²SCAN relaxation of the stack, in our DFT code, 5 runs (166 to 167 atoms): 28 to 82 s each on one H200.", "r²SCAN single point of a strained bulk crystal, in our DFT code (1 atoms): 20 s on 8 vCPUs (AMD EPYC).", "r²SCAN single point, in our DFT code, 4 runs (45 to 167 atoms): 56 to 224 s each on one H200.", "r²SCAN relaxation of one of the parted halves, in our DFT code, 2 runs (45 to 122 atoms): 12 to 27 s each on one H200.", "PBEsol relaxation of a bulk crystal, in our DFT code (1 atoms): 5 s on 8 vCPUs (AMD EPYC).", "PBEsol single point, in our DFT code, 3 runs (45 to 167 atoms): 13 to 38 s each on one H200.", "RPBE relaxation of a bulk crystal, in our DFT code (1 atoms): 5 s on 8 vCPUs (AMD EPYC).", "RPBE single point, in our DFT code, 3 runs (45 to 167 atoms): 19 to 69 s each on one H200.", "r²SCAN transmission in our DFT code, 2 runs (257 atoms): 119 to 123 s each on one H200.", "PBEsol transmission in our DFT code (257 atoms): 110 s on one H200.", "LAK transmission in our DFT code (257 atoms): 139 s on one H200."]}